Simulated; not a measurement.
{"formula": "CeCu2Si2", "space_group": "I4/mmm", "property": "the elastic constants, and the bulk, shear and Young's moduli", "method": {"name": "small strains, starting from the crystal as relaxed in BLYP", "program": "our DFT code", "run_in": "BLYP", "as_run": ["Our DFT code strained the relaxed crystal, in BLYP."], "in_general": "The cell is strained slightly along each independent direction, its atoms are relaxed, and the elastic constants are read from the stresses, in the ground state's own method and magnetic order. The moduli are Hill's means for a dense polycrystal at 0 K. They say how a perfect crystal gives at first, and nothing of when it yields or breaks. Our DFT code, VASP or ABINIT gives the forces and stresses, and our own scripts fit the constants to them. Outside our DFT code they also relax the atoms, and they correct VASP's stress for its cutoff."}, "notes": ["Our DFT code strained the relaxed crystal, in BLYP."], "caution": "Some of these results are doubtful; see the notes after them.", "values": {"bulk_modulus_in_GPa": null, "shear_modulus_in_GPa": null, "Young's_modulus_in_GPa": null}, "structure": {"cell": {"a": 4.172, "c": 10.035}, "sites": [["Ce", "2a", 0, 0, 0], ["Cu", "4d", 0, 0.5, 0.25], ["Si", "4e", 0, 0, 0.3799]], "relaxed_in": "BLYP", "starting_structure": "a measured one from the Crystallography Open Database"}, "notes_on_the_results": {"notes": ["Stiffness: no reliable result. A strained cell lies 2.8 meV per atom higher than it would if its stress were linear in the strain, so the stresses give no reliable elastic constants. That can happen where a strain lets an open shell's orbitals or spins settle into another state, or where the crystal is near an instability.", "A linear fit to the stresses all the same gives, in GPa, C₁₁ = 174, C₁₂ = 40.5, C₁₃ = 66.8, C₃₃ = 143, C₄₄ = 70.5, C₆₆ = 49.1 (atoms relaxed under strains of about 2%, x along a and y in the plane of a and b, averaged over magnetic domains). Hill's mean of those gives a bulk modulus of 93.3 GPa and a shear modulus of 57.6 GPa. These numbers may be far off, and don't count as results."]}, "run_times": {"this_calculation": ["Our DFT code, BLYP relaxation in a fixed cell for the elastic constants, 9 runs (10 atoms, 12×12×12 k-mesh, spin-polarised): from 4.1 min (3 steps) to 32 min (5 steps) on 16 vCPUs, summing to 1.8 h.", "Our DFT code, BLYP relaxation in a fixed cell for the elastic constants, with its SCF unconverged (10 atoms, 12×12×12 k-mesh, spin-polarised): 10 min on 16 vCPUs (AMD EPYC).", "Together these used 32 vCPU-hours."]}}